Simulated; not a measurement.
{"formula": "Y2Co2Zn15", "space_group": "R-3m", "property": "magnetic ground state among collinear orders", "method": {"name": "r²SCAN", "program": "dft", "known_error": "On metals of V to Ni other than oxides and halides in our tests, it told rightly whether a magnet has a net moment or is an antiferromagnet in 82 of 96, made strong magnets' net moments 14% too large on average, and gave moments to 13 of 22 that have no magnetic order. Its competing phases and elements may have used any of our builds. Put on one zero, their energies agreed within 0.13 meV per atom in nine of ten, but about one magnetic run in fifty ended in another state."}, "notes": ["The moments are spins alone, and a site's is that within a sphere whose radius is about 0.4 of its atom's shortest bond.", "r²SCAN puts the magnetic metals Cr, Fe and Co too low in energy beside many of their compounds, so one that has been made can seem unstable, most of all where that element is among its competing phases.", "Plain r²SCAN's moments in the antiferromagnetic metals that we tested were about right where the measured ones are large, but 1 to 2 μB too high where those are about 2 μB or less. Plain r²SCAN also gives moments, small or large, to many metals that have no magnetic order."], "caution": "Some of these results are doubtful; see the notes after them.", "values": {"magnetic_order": "antiferromagnetic", "kind_of_order_is_decided_in_this_method": true, "net_moment_μB_per_formula_unit": 0.0, "site_moments_μB": {"Co": [1.67, -1.67]}, "list_of_orders": [{"order": "the ground state's order (spins opposed in none of the Co–Co pairs at 2.39 Å and 1/3 at 5.41 Å)", "energy_meV_per_magnetic_atom": -8.3}, {"order": "spins opposed in none of the Co–Co pairs at 2.39 Å and 2/3 at 5.41 Å", "energy_meV_per_magnetic_atom": -2.7}, {"order": "parallel spins", "energy_meV_per_magnetic_atom": 0}, {"order": "spins opposed in none of the Co–Co pairs at 2.39 Å and all at 5.41 Å", "energy_meV_per_magnetic_atom": 10.6}, {"order": "spins opposed in all of the Co–Co pairs at 2.39 Å and none at 5.41 Å", "energy_meV_per_magnetic_atom": 84}]}, "structure": {"cell": {"a": 8.795, "c": 12.821}, "sites": [["Y", "6c", 0, 0, 0.3326], ["Co", "6c", 0, 0, 0.0942], ["Zn", "9d", 0.5, 0, 0.5], ["Zn", "18f", 0.2846, 0, 0], ["Zn", "18h", 0.1659, 0.8341, 0.4845]], "relaxed_in": "r²SCAN", "starting_structure": "a calculated one from the Alexandria database"}, "ground_state": {"method": "r²SCAN", "program": "dft", "energy_above_hull_meV_per_atom": 43}, "notes_on_the_results": {"notes": ["By their coarse meshes of k-points, the list's energies can be several meV off.", "Spins are parallel out to 2.42 Å, and opposed in 1/3 of the Co–Co pairs at 5.41 Å and in 1/3 at 6.64 Å. The spins form (101) layers 1.2 to 5.3 Å apart, two up and two down.", "This is the lowest state found from nine collinear starts. The list's distances and energies, per Co, are from rougher runs with fewer k-points, on the structure relaxed from parallel spins. With the two compared states relaxed and with the full k-points, this state lies 7.6 meV per Co below parallel spins. The list leaves out further states, from +103 up.", "In its magnetic order, a distortion shifts atoms by up to 0.01 Å, which is averaged out in the structure that is given."]}}